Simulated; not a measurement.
{"material": "amorphous Fe₅₇Co₂₁B₁₇C₅", "nominal_atomic_percent": {"B": 17.0, "C": 5.0, "Co": 21.0, "Fe": 57.0}, "how_its_cells_were_made": "The learned potential PET-OMat-S 1.0 cooled 4 melts of about 100 atoms (starting temperature 2500 to 2600 K) at 69 to 73 K/ps, with its pressure corrected to DFT's, to 45% of their starting temperature, and then to 300 K in a few ps. VASP, in r²SCAN at one k-point, with collinear spin from a ferromagnetic start, then relaxed each glass's atoms and volume at 0 K. So fast a quench leaves more disorder than a real glass has, and the composition may really crystallise or unmix.", "cell": "Number 3 of 4. One cell's values scatter about the glass's.", "atoms_in_the_cell": {"B": 17, "C": 5, "Co": 21, "Fe": 57}, "structure": {"method": "A learned potential's quench, relaxed in r²SCAN by VASP.", "cubic_cell_side_angstrom": 10.071, "positions_angstrom": {"B": [[6.88, 2.69, 9.53], [3.81, 6.61, 4.18], [3.89, 1.58, 9.99], [0.39, 5.34, 3.95], [5.79, 8.93, 4.45], [6.98, 3.74, 5.22], [4.65, 10.06, 7.4], [9.62, 6.75, 4.56], [7.38, 9.68, 8.56], [2.52, 6.79, 5.74], [5.79, 6.96, 7.93], [4.83, 4.29, 7.42], [1.95, 8.68, 8.14], [9.72, 7.78, 0.62], [5.44, 7.22, 4.82], [1.92, 2.02, 6.85], [8.69, 5.87, 8.07]], "C": [[7.27, 1.65, 2.46], [9.99, 0.48, 3.73], [2.72, 1.61, 2.97], [0.05, 2.47, 9.14], [4.38, 7.65, 1.26]], "Co": [[2.2, 6.5, 7.83], [1.29, 6.61, 0.94], [6.83, 3.65, 2.95], [7.67, 7.62, 8.53], [6.98, 4.37, 0.62], [8.84, 9.51, 7.06], [6.69, 5.18, 8.54], [7.46, 7.44, 4.2], [2.71, 2.1, 4.94], [8.77, 0.32, 2.28], [5.33, 7.76, 2.84], [7.19, 5.99, 2.25], [1.34, 8.94, 10.03], [3.32, 10.06, 8.94], [0.27, 2.9, 7.32], [2.13, 2.46, 9.01], [0.83, 0.49, 8.07], [8.36, 2.09, 6.05], [5.62, 1.14, 9.0], [1.64, 4.59, 2.5], [1.86, 9.96, 3.96]], "Fe": [[8.35, 5.11, 4.41], [2.64, 4.96, 9.98], [4.34, 6.08, 6.19], [0.56, 5.0, 8.51], [8.67, 7.24, 6.31], [4.04, 2.06, 7.36], [9.3, 4.3, 2.4], [4.32, 5.81, 8.65], [6.57, 0.68, 6.92], [3.66, 8.5, 4.86], [4.72, 3.44, 9.34], [9.09, 9.4, 9.67], [2.53, 0.54, 1.24], [5.53, 5.31, 3.9], [7.6, 8.2, 1.3], [7.76, 9.92, 4.97], [6.31, 1.89, 4.36], [2.91, 2.88, 1.25], [0.85, 2.06, 2.82], [2.63, 0.12, 6.53], [0.09, 7.49, 8.47], [0.59, 3.45, 4.95], [0.49, 9.02, 2.12], [8.38, 2.53, 1.12], [6.54, 3.07, 7.35], [4.9, 4.52, 1.44], [2.69, 4.88, 4.58], [0.61, 5.72, 6.07], [0.26, 1.19, 0.49], [3.78, 8.12, 7.28], [3.47, 6.09, 2.18], [6.61, 5.7, 6.22], [9.68, 8.74, 4.38], [4.22, 0.44, 3.16], [0.58, 3.73, 0.55], [7.23, 0.52, 0.48], [4.85, 3.57, 5.52], [4.85, 9.57, 0.93], [4.77, 0.56, 5.39], [8.7, 6.04, 0.15], [1.58, 7.12, 3.87], [6.5, 9.96, 2.82], [5.82, 6.82, 0.27], [8.61, 4.38, 6.67], [5.57, 8.81, 8.87], [5.58, 2.08, 1.38], [1.12, 8.33, 6.22], [8.45, 1.48, 8.52], [8.63, 3.81, 9.0], [8.73, 2.21, 3.79], [2.88, 8.43, 2.28], [3.25, 7.64, 9.8], [4.05, 3.17, 3.3], [2.63, 4.11, 7.08], [9.49, 6.73, 2.49], [0.32, 0.92, 5.62], [6.18, 8.37, 6.45]]}}, "density": {"method": "The volume that VASP's r²SCAN gave after the learned potential's quench.", "known_error": "Against 31 measured amorphous metals it was 3% high on average, and its root-mean-square error in a change was 9%.", "g_per_cm3": 7.58}}